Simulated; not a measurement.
{"formula": "Sr3Ni2In3", "space_group": "C2/m", "property": "relaxed structure and formation energy", "method": {"name": "r²SCAN", "program": "dft", "known_error": "On alloys and other crystals with few anions or none in our tests, it missed measured formation enthalpies by 0.05 eV per atom and volumes by 1.5% on average. Its competing phases and elements may have used any of our builds. Put on one zero, their energies agreed within 0.13 meV per atom in nine of ten, but about one magnetic run in fifty ended in another state."}, "notes": ["A learned potential took the relaxation's first steps, and DFT finished it. No distortion of lower symmetry was looked for, except any that an order of spins or orbitals brings, so the crystal may be unstable against one.", "The hull is built from a list of measured and predicted phases of these elements, in the same method. Most of those were relaxed by a learned potential and then loosely by DFT, which in a few left the potential's cell as it was.", "In our tests the cohesive energies of 22 transition metals missed by 0.4 eV per atom on average, and a compound carries its elements' errors in proportion.", "The states at the Fermi level are averaged over about 0.1 eV.", "A label such as Sr1 counts that element's sites, in the structure's order.", "The formation energy is relative to fcc Sr (ferromagnetic in r²SCAN, unlike the real metal; the moments lower that metal by about 8 meV per Sr atom), ferromagnetic fcc Ni and tetragonal In.", "Our list of phases has no other structure of this formula, so none was compared."], "values": {"formation_energy_eV_per_atom": -0.382, "energy_above_hull_meV_per_atom": 41, "cohesive_energy_eV_per_atom": 3.12, "band_gap_eV": 0.0, "states_at_fermi_level_per_eV_per_atom": 0.48, "unenhanced_sommerfeld_coefficient_mJ_per_K2_per_mol_of_atoms": 1.12, "density_g_per_cm3": 5.54, "volume_Å3_per_atom": 27.17, "magnetic_order": "none", "dimensions_of_bonding": 3, "is_polar": false, "nearest_neighbours_Å": {"Ni–Ni": 2.51, "Ni–In": 2.57, "Sr–Ni": 2.89, "Sr–In": 3.42}, "neighbours": {"Sr1": "8 In (4 at 3.42 and 4 at 3.54 Å), 4 Sr (2 at 3.98 and 2 at 4.12 Å) and 2 Ni at 4.11 Å", "Sr2": "4 Ni (1 at 2.89, 1 at 3.25 and 2 at 3.36 Å), 7 In at 3.52 to 3.74 Å and 6 Sr at 3.98 to 4.25 Å", "Ni": "2 Ni at 2.51 Å, 3 In (2 at 2.57 and 1 at 2.59 Å) and 4 Sr (1 at 2.89, 1 at 3.25 and 2 at 3.36 Å)", "In1": "8 Sr (4 at 3.54 and 4 at 3.60 Å)", "In2": "3 Ni (2 at 2.57 and 1 at 2.59 Å) and 6 Sr (2 at 3.42, 2 at 3.52 and 2 at 3.56 Å)"}, "shortest_distances_of_other_pairs_Å": {"In–In": 3.83}, "lowest_mixture_of_other_formulas": [{"formula": "SrIn", "space_group": "Fdd2", "share_of_atoms": 0.75, "formation_energy_eV_per_atom": -0.564, "structure_is_from": "the Materials Project"}, {"formula": "Ni", "share_of_atoms": 0.25}], "energy_above_that_mixture_meV_per_atom": 41}, "structure": {"cell": {"a": 18.39, "b": 4.251, "c": 5.65, "beta": 100.19}, "sites": [["Sr", "2a", 0, 0, 0], ["Sr", "4i", 0.1602, 0, 0.5739], ["Ni", "4i", 0.2267, 0, 0.0775], ["In", "2d", 0, 0.5, 0.5], ["In", "4i", 0.3523, 0, 0.9292]], "relaxed_in": "r²SCAN", "before_relaxation": {"source": "a calculated one from the Alexandria database", "space_group": "C2/m", "cell": {"a": 18.306, "b": 4.354, "c": 5.648, "beta": 100.13}, "sites": [["Sr", "2a", 0, 0, 0], ["Sr", "4i", 0.1614, 0, 0.5739], ["Ni", "4i", 0.2256, 0, 0.0802], ["In", "2d", 0, 0.5, 0.5], ["In", "4i", 0.3533, 0, 0.929]]}}, "notes_on_the_results": {"notes": ["The relaxed crystal is itself among the listed phases, one from Alexandria.", "No lower state came from starting with parallel or opposed spins."]}, "run_times": {"relaxation_and_ground_state": ["The learned potential PET-OMat, first guess at the structure, which DFT may not use (8 atoms): 10 s on 4 vCPUs (Intel Xeon).", "r²SCAN single point, 12 runs: from 7 s (8 atoms, 196 k-points, light settings) to 97 s (8 atoms, 480 k-points) on 4 vCPUs, summing to 5.7 min.", "r²SCAN single point (16 atoms, 98 k-points, spin-polarised, light settings): 3 s on one H100 GPU.", "r²SCAN relaxation (8 atoms, 200 k-points, 6 steps): 30 s on 4 vCPUs (Intel Xeon 6975P-C).", "r²SCAN relaxation (8 atoms, 480 k-points, 5 steps): 4 s on one H100 GPU.", "r²SCAN single point with band energies (8 atoms, 225 k-points, bands at 282 k-points): 29 s on 4 vCPUs (AMD EPYC 9R45).", "Together these used 27 vCPU-minutes and 7 s of an H100."]}}